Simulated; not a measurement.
{"formula": "La2MgFeO6", "space_group": "C2/m", "property": "infrared spectrum", "method": {"name": "r²SCAN+U (U = 2.5 eV on Fe), from the harmonic vibrations at Γ and the Born charges, with those charges from Berry phases, and with the electronic permittivity in HSE06", "program": "dft", "known_error": "In our tests of r²SCAN on 200 measured infrared and Raman lines of 41 crystals, half of the frequencies were within 1.6% and nine in ten within 7%, soft ones worst, but no intensity was compared with a measurement; none of those tests was on a magnet."}, "notes": ["In our tests HSE06's electronic permittivity was 5% below the measured one in MnO, and 7 to 25% below PBEsol+U's in four oxides.", "By symmetry, the optical modes are 7Ag + 5Bg, seen in Raman spectra alone; and 6Au + 9Bu, seen in infrared spectra alone.", "Only a few kinds of bond are examined in naming a mode's motion, so it may also stretch others.", "The magnetic order has less symmetry than the atoms, and the modes are averaged over its domains, so any splitting that it causes is left out.", "The lines are at their harmonic, transverse frequencies. Stability away from Γ wasn't calculated. Intensities are areas, averaged over directions and for a mole of the formula as it's written. A relative one has the largest as 100, and is null where symmetry forbids the line. Brackets give the direction of the field that is absorbed. Only the main shares of the kinetic energy are given.", "The remaining notes are on the crystal's structure and ground state.", "In our tests on oxides, the gap in r²SCAN with a U missed measured ones by 0.5 eV on average, and was about as often too wide as too narrow.", "r²SCAN+U can choose the wrong magnetic order, or give one to a crystal that really has none."], "caution": "Some of these results are doubtful; see the notes after them.", "structure": {"cell": {"a": 9.618, "b": 5.406, "c": 5.503, "beta": 123.24}, "sites": [["La", "4i", 0.2472, 0, 0.7437], ["Mg", "2a", 0, 0, 0], ["Fe", "2d", 0, 0.5, 0.5], ["O", "4i", 0.2471, 0, 0.1685], ["O", "8j", 0.0422, 0.2588, 0.3063]], "relaxed_in": "r²SCAN+U (U = 2.5 eV on Fe)", "starting_structure": "a calculated one from the Materials Project"}, "values": {"infrared_active_lines": 15, "strongest_line_cm-1": 356, "its_intensity_km_per_mol": 1404, "total_intensity_km_per_mol": 9325, "highest_polar_longitudinal_frequency_cm-1": 719, "lines": [{"frequency_cm-1": 85, "symmetry": "Bg", "relative_intensity": null, "raman_active": true, "kinetic_energy": "O 71%, La 29%"}, {"frequency_cm-1": 96, "symmetry": "Bg", "relative_intensity": null, "raman_active": true, "kinetic_energy": "O 88%"}, {"frequency_cm-1": 129, "symmetry": "Ag", "relative_intensity": null, "raman_active": true, "kinetic_energy": "La 100%"}, {"frequency_cm-1": 130, "symmetry": "Au (∥ b)", "relative_intensity": 74, "raman_active": false, "kinetic_energy": "O 53%, La 34%"}, {"frequency_cm-1": 151, "symmetry": "Bg", "relative_intensity": null, "raman_active": true, "kinetic_energy": "La 57%, O 43%"}, {"frequency_cm-1": 158, "symmetry": "Ag", "relative_intensity": null, "raman_active": true, "kinetic_energy": "La 97%"}, {"frequency_cm-1": 169, "symmetry": "Bu (⊥ b)", "relative_intensity": 51, "raman_active": false, "kinetic_energy": "O 39%, La 38%, Fe 19%"}, {"frequency_cm-1": 184, "symmetry": "Bu (⊥ b)", "relative_intensity": 53, "raman_active": false, "kinetic_energy": "La 38%, O 34%, Fe 23%"}, {"frequency_cm-1": 237, "symmetry": "Au (∥ b)", "relative_intensity": 0, "raman_active": false, "kinetic_energy": "O 85%"}, {"frequency_cm-1": 271, "symmetry": "Au (∥ b)", "relative_intensity": 8, "raman_active": false, "kinetic_energy": "O 97%"}, {"frequency_cm-1": 276, "symmetry": "Bu (⊥ b)", "relative_intensity": 84, "raman_active": false, "kinetic_energy": "Fe 64%, O 34%", "motion": "stretches Fe–O"}, {"frequency_cm-1": 278, "symmetry": "Ag", "relative_intensity": null, "raman_active": true, "kinetic_energy": "O 97%"}, {"frequency_cm-1": 348, "symmetry": "Au (∥ b)", "relative_intensity": 72, "raman_active": false, "kinetic_energy": "Mg 56%, O 38%"}, {"frequency_cm-1": 356, "symmetry": "Bu (⊥ b)", "relative_intensity": 100, "raman_active": false, "kinetic_energy": "Mg 67%, O 31%"}, {"frequency_cm-1": 374, "symmetry": "Bu (⊥ b)", "relative_intensity": 22, "raman_active": false, "kinetic_energy": "Mg 65%, O 31%"}, {"frequency_cm-1": 377, "symmetry": "Bg", "relative_intensity": null, "raman_active": true, "kinetic_energy": "O 98%"}, {"frequency_cm-1": 393, "symmetry": "Au (∥ b)", "relative_intensity": 3, "raman_active": false, "kinetic_energy": "Fe 45%, Mg 32%, O 23%"}, {"frequency_cm-1": 398, "symmetry": "Bu (⊥ b)", "relative_intensity": 27, "raman_active": false, "kinetic_energy": "O 86%"}, {"frequency_cm-1": 410, "symmetry": "Bu (⊥ b)", "relative_intensity": 38, "raman_active": false, "kinetic_energy": "Fe 51%, O 31%, Mg 17%"}, {"frequency_cm-1": 418, "symmetry": "Ag", "relative_intensity": null, "raman_active": true, "kinetic_energy": "O 100%"}, {"frequency_cm-1": 434, "symmetry": "Ag", "relative_intensity": null, "raman_active": true, "kinetic_energy": "O 100%"}, {"frequency_cm-1": 440, "symmetry": "Bg", "relative_intensity": null, "raman_active": true, "kinetic_energy": "O 100%", "motion": "stretches Fe–O"}, {"frequency_cm-1": 445, "symmetry": "Ag", "relative_intensity": null, "raman_active": true, "kinetic_energy": "O 100%"}, {"frequency_cm-1": 526, "symmetry": "Bu (⊥ b)", "relative_intensity": 21, "raman_active": false, "kinetic_energy": "O 84%, Mg 16%"}, {"frequency_cm-1": 607, "symmetry": "Au (∥ b)", "relative_intensity": 65, "raman_active": false, "kinetic_energy": "O 83%, Fe 17%", "motion": "stretches Fe–O"}, {"frequency_cm-1": 634, "symmetry": "Bu (⊥ b)", "relative_intensity": 45, "raman_active": false, "kinetic_energy": "O 88%", "motion": "stretches Fe–O"}, {"frequency_cm-1": 681, "symmetry": "Ag", "relative_intensity": null, "raman_active": true, "kinetic_energy": "O 100%", "motion": "stretches Fe–O"}]}, "ground_state": {"method": "r²SCAN+U", "program": "dft", "energy_above_hull_meV_per_atom": 15, "magnetic_order": "antiferromagnetic"}, "notes_on_the_results": {"notes": ["The second strongest line, at 276 cm⁻¹, is 84% as strong as the strongest, so a small error could make them change places.", "The Born charges, as means over directions and each element's atoms, are 4.29 for La, 2.66 for Mg, 3.61 for Fe and −2.48 for O. A line's dipole needn't follow from the mean Born charges, since their principal values run from −3.15 to −1.98 for O.", "The remaining notes are on the crystal's structure and ground state.", "The crystal's relaxation began in space group P-1 with 10 atoms in the primitive cell, and ended within 0.03 Å of the higher symmetry of space group C2/m.", "In rougher runs, whose k-points may differ, another magnetic order lies only 1.8 meV per Fe above the one that is given, and has a gap in r²SCAN+U that is about 0.3 eV narrower."]}, "run_times": {"this_property": ["r²SCAN+U finite-difference Γ-point phonons with their ground state (20 atoms, 96 k-points, spin-polarised): 8.9 min on 16 vCPUs (Intel Xeon).", "r²SCAN+U single point with Berry-phase polarisation, 31 runs (20 atoms, 245 k-points, spin-polarised): 39 s to 2.8 min each on 16 vCPUs, summing to 51 min.", "HSE06 single point (20 atoms, 36 k-points, spin-polarised): 17 min on 16 vCPUs (Intel Xeon).", "HSE06 DFPT permittivity and Born charges with their ground state (20 atoms, 36 k-points, further k-points of its own for the field's response, spin-polarised): 9.7 min on 32 vCPUs (Intel Xeon).", "Together these used 26 vCPU-hours."]}}